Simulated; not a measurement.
{"formula": "InAlO3", "space_group": "P6_3/mmc", "property": "Seebeck coefficient against doping and temperature", "of": {"carriers": "holes"}, "method": {"name": "Boltzmann equation at a constant relaxation time, on r²SCAN's bands with spin–orbit coupling", "program": "The DFT code and BoltzTraP2 26.3.1", "known_error": "In our only tests with gaps over 1 eV in r²SCAN, on three oxides and TiCoSb, whose gaps reach 2.2 eV, it fell short of all 14 measured coefficients, typically by a third. Our checks add no k-points between the lines that a note describes, so a value can occasionally be off by several times what they show, above all where many bands cross near an edge, as in a supercell."}, "notes": ["Each mass is that of one parabolic band with as many holes and the same conductivity or Seebeck coefficient.", "The values without an axis are for grains of all orientations side by side.", "While one sign of carrier conducts, the coefficient depends on how the relaxation time changes with energy, and not on its length. The second set of values has scattering in proportion to the density of states, which in doped crystals missed measurements by more, nearly always falling short, and sometimes had the wrong sign.", "Doping only moves the Fermi level in the static crystal's bands, which is crude at 10²¹ per cm³. Phonon drag and polarons are left out, and whether the crystal can be so doped or so heated isn't calculated.", "The remaining notes are on the crystal's structure and ground state.", "The gap in r²SCAN is typically 20 to 30% too narrow, by our tests."], "caution": "Some of these results are doubtful; see the notes after them.", "structure": {"cell": {"a": 3.251, "c": 11.871}, "sites": [["In", "2a", 0, 0, 0], ["Al", "2c", "1/3", "2/3", 0.25], ["O", "2b", 0, 0, 0.25], ["O", "4f", "1/3", "2/3", 0.0917]], "relaxed_in": "r²SCAN", "starting_structure": "a calculated one from the Materials Project"}, "values": {"net_doping_per_cm3": [1e+18, 1e+19, 1e+20, 1e+21], "seebeck_coefficient_microvolt_per_K": {"300 K": [722, 524, 328, 151], "600 K": [820, 622, 424, 233], "900 K": [869, 671, 473, 277]}, "seebeck_coefficient_with_scattering_by_density_of_states_microvolt_per_K": {"300 K": [660, 462, 267, 97], "600 K": [765, 566, 369, 184], "900 K": [824, 626, 428, 237]}, "seebeck_coefficient_by_axis_microvolt_per_K": {"a": {"300 K": [715, 517, 320, 143], "600 K": [820, 622, 424, 235], "900 K": [875, 677, 479, 284]}, "c": {"300 K": [728, 530, 334, 156], "600 K": [820, 622, 424, 232], "900 K": [null, null, null, null]}}, "conductivity_over_relaxation_time_1e18_per_ohm_m_s": {"300 K": [0.014, 0.14, 1.4, 12], "600 K": [0.011, 0.11, 1.1, 10], "900 K": [0.0096, 0.096, 0.95, 9.3]}, "conductivity_over_relaxation_time_by_axis_1e18_per_ohm_m_s": {"a": {"300 K": [0.0092, 0.092, 0.91, 7.7], "600 K": [0.007, 0.07, 0.69, 6.5], "900 K": [0.0062, 0.062, 0.62, 6.0]}, "c": {"300 K": [0.023, 0.23, 2.3, 21], "600 K": [0.019, 0.19, 1.9, 18], "900 K": [null, null, null, null]}}, "fermi_level_below_the_valence_band_top_eV": {"300 K": [-0.15, -0.09, -0.03, 0.04], "600 K": [-0.37, -0.25, -0.13, 0.0], "900 K": [-0.61, -0.43, -0.25, -0.06]}, "conductivity_mass_in_electron_masses": {"300 K": [2.0, 2.0, 2.1, 2.3], "600 K": [2.6, 2.6, 2.6, 2.7], "900 K": [2.9, 2.9, 3.0, 3.0]}, "seebeck_mass_in_electron_masses": {"300 K": [5.9, 5.9, 5.9, 6.1], "600 K": [6.3, 6.3, 6.3, 6.4], "900 K": [6.1, 6.1, 6.1, 6.1]}, "highest_power_factor_over_relaxation_time_1e10_W_per_m_K2_s": {"300 K": 28, "600 K": 57, "900 K": 71}, "doping_at_that_power_factor_per_cm3": {"300 K": 1e+21, "600 K": 1e+21, "900 K": 1e+21}, "seebeck_coefficient_at_that_power_factor_microvolt_per_K": {"300 K": 151, "600 K": 233, "900 K": 277}, "gap_of_these_bands_eV": 3.04}, "ground_state": {"method": "r²SCAN", "program": "dft", "energy_above_hull_meV_per_atom": 32, "magnetic_order": "none"}, "notes_on_the_results": {"notes": ["The bands have a gap of 3.04 eV, against a gap of 3.04 eV without spin–orbit coupling.", "Within 0.3 eV of their top, the valence bands have maxima at a point near k = (0.25, 0, 0) (6 valleys) and at a point near k = (0.15, 0.15, 0.5) (6 valleys, 0.14 eV lower). Here k is in the reciprocal axes of the conventional cell. Valleys with a barrier of under 15 meV between them count as one. Where two bands cross, the interpolation can make the crossing look like a valley.", "The sums count the calculated bands' states within 1.2 eV of the band edges, with BoltzTraP2's limit on the Fermi function's argument (fd._FD_XMAX) set to 60. For the second set, our script finds the mean squared velocity at each energy in bins of 0.005 meV, on up to eight randomly shifted k-meshes.", "BoltzTraP2 interpolated the bands from 360 k-points that symmetry leaves distinct, and misses further points near the edges by about 1 meV. The crystal's lattice planes lie up to 11.9 Å apart, so each k-point near a band edge was put on a line of 16 across the zone, at right angles to those planes. As a check, the sums were repeated with lines of half as many, and with a Fourier series that is smoother from one line to the next, each time with other random shifts. That changes the given tables of Seebeck coefficients and conductivities by 5% or less, with a coefficient's size taken as at least 86 μV/K and at most 500. Any that it changes by over 5%, or doesn't give, is null, as is an axis's coefficient wherever its conductivity is. So is any mass or power factor that rests on one, or itself changes by over 10%, or whose best doping isn't settled.", "The highest power factor is sought among the dopings of 10¹⁷ to 10²¹ per cm³ that give the coefficient the carriers' own sign, and leave the Fermi level within 0.5 eV of the gap. At 300, 600 and 900 K it is still rising at one of those limits.", "The remaining notes are on the crystal's structure and ground state.", "An estimate puts this formula's other structure higher. It rests on a stored DFT result in the DFT code's r²SCAN+rVV10, shifted by a fit to the scale of the DFT code's r²SCAN. Only the shift depends on a structure that a learned potential relaxed."]}, "run_times": {"this_property": ["r²SCAN+SOC single point with band energies, 2 runs (10 atoms, 98 k-points): 11 s (bands at 57 k-points) and 15 s (bands at 114 k-points) on 16 vCPUs (AMD EPYC).", "r²SCAN+SOC single point with band energies, 2 runs (10 atoms, 98 k-points): 10 s (bands at 3 k-points) and 89 s (bands at 232 k-points) on 4 vCPUs.", "BoltzTraP2, band interpolation and Boltzmann transport, 3 runs (10 atoms, 8 bands): from 21 s (208 irreducible k-points) to 23 s (360 irreducible k-points) on 4 vCPUs (Intel Xeon), summing to 66 s.", "BoltzTraP2, band interpolation and search for valleys (10 atoms, 8 bands, 134 irreducible k-points): 3 s on 4 vCPUs (Intel Xeon).", "Together these used 18 vCPU-minutes."]}}